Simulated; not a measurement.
{"formula": "La2CuSn3", "space_group": "Cm", "property": "magnetic ground state among collinear orders", "method": {"name": "r²SCAN", "program": "dft", "known_error": "On metals with no moment on V to Ni or in an f shell in our tests, it told rightly whether a magnet has a net moment or is an antiferromagnet in 4 of 7, gave moments to 7 of 18 that have no magnetic order, and made weak magnets' moments several times too large. Its competing phases and elements may have used any of our builds. Put on one zero, their energies agreed within 0.13 meV per atom in nine of ten, but about one magnetic run in fifty ended in another state."}, "notes": ["The moments are spins alone, and a site's is that within a sphere whose radius is about 0.4 of its atom's shortest bond.", "A label such as La1 counts that element's sites, in the structure's order.", "The values with spin–orbit coupling rest on a further run, with no atom moved and the spins started along c. All the others leave it out."], "caution": "Some of these results are doubtful; see the notes after them.", "structure": {"cell": {"a": 11.695, "b": 4.638, "c": 7.703, "beta": 130.55}, "sites": [["La", "2a", 0, 0, 0], ["La", "2a", 0.1129, 0, 0.6335], ["Cu", "2a", 0.3828, 0, 0.2306], ["Sn", "2a", 0.3873, 0, 0.5949], ["Sn", "2a", 0.6721, 0, 0.4051], ["Sn", "2a", 0.7457, 0, 0.0626]], "relaxed_in": "r²SCAN", "starting_structure": "a calculated one from the Alexandria database"}, "values": {"magnetic_order": "ferromagnetic", "kind_of_order_is_decided_in_this_method": false, "net_moment_μB_per_formula_unit": 0.19, "magnetisation_T": 0.014, "site_moments_μB": {"La1": 0.04, "La2": 0.03}, "spin_polarisation_at_fermi_level_percent": -9, "with_spin_orbit": {"net_spin_moment_μB_per_formula_unit": 0.2}, "without_it_on_the_same_k_points": {"net_spin_moment_μB_per_formula_unit": 0.22}, "list_of_orders": [{"order": "parallel spins", "energy_meV_per_magnetic_atom": -1.5}, {"order": "no moments", "energy_meV_per_magnetic_atom": 0}]}, "ground_state": {"method": "r²SCAN", "program": "dft", "energy_above_hull_meV_per_atom": 94}, "notes_on_the_results": {"notes": ["By their coarse meshes of k-points, the list's energies can be several meV off.", "The polarisation is averaged over about 0.1 eV, and is negative since it favours the minority spin.", "The magnetic order is undecided, since the lowest states are too close to rank with confidence. The values are for one of them. DFT often gives a metal weak moments that the real one lacks, so this one's may not be real.", "This is the lowest state found from eight collinear starts. The list's distances and energies, per La, are from rougher runs with fewer k-points, on the structure relaxed from parallel spins. With the full k-points, and relaxed only where that promised a gain, the best other state lies 0.4 meV per La higher."]}}